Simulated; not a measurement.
{"step": "Al(C2H5)3* → Al(C2H5)2* + C2H5*", "covered_by": "Br*, 10 in the cell, or 7.1 a nm²", "face": "Al₃Ti(110)", "about": "Part of a network of reactions for the thermal atomic layer deposition of Al3Ti on itself. The slab was cut from the crystal at rev-vdW-DF2's lattice (a = 3.833, c = 8.610 Å), and is 8.1 Å thick, with its lowest 57% of atoms held and Al outermost. In rev-vdW-DF2 it had the lowest surface energy of 23 endings of 9 low-index faces that aren't polar, each in its smallest cell, at chemical potentials midway between those of the film's equilibria with its two neighbouring solids. In rev-vdW-DF2's tests of this slab with Cl, CO and an adatom, a finer k-mesh than the energies' moved an energy of adsorption by up to 0.03 eV (1.9%), a wider cell (where the site was the same) by 0.007 eV (0.5%), and more held layers by 0.07 eV (4.5%), where the percentages are of those energies' mean size.", "method": "Plane-wave PAW DFT in our DFT code. rev-vdW-DF2 made the structures and vibrations, from starts that learned potentials proposed, and r²SCAN+rVV10, optB88-vdW and RPBE are single points on those structures. optB88-vdW is close kin to rev-vdW-DF2, so their agreement shows little. RPBE has no dispersion, so it binds large fragments too weakly, to the slab and to each other. A star marks what is adsorbed. Energies are electronic, with no zero-point energy unless they say so. PET-MAD ran with D3 dispersion. The slab is Al66Ti18, with its lowest 48 atoms held, in a cell of 1.40 nm² by 27.5 Å, with a dipole correction. Its k-mesh is 2×2 shifted for structures and 3×3 shifted for energies, which are extrapolated from a Gaussian smearing of 0.2 eV. Each energy had a search for lower electronic states. rev-vdW-DF2's also tested for a magnet, and the other methods have spin only where it found one. In a bond or a structure the slab's atoms are marked (s) and the layer's (l), and z is from the slab's highest atom under the layer alone. Atoms count as bonded within 1.22 times the sum of their covalent radii plus 0.1 Å, and hollows of different stacking aren't told apart. Wavenumbers are with the slab held still, so by the reduced mass the stretch of a bond to one of its atoms is too low, by up to about half where that atom is much the lighter. The layer is held still too, so the stretch of a heavy atom's bond to one of its light atoms can be several times too low. The layer's copies are spectators, and whatever the equation names is added to them. Every structure has that same count, which stay whole on the slab but are arranged anew, and its energy is taken against the layer alone, as its own search arranged it, which needn't be the lowest way. What is added can squeeze the spectators into the rest of a small cell, which can cost more than on a wide face at this coverage. Only a metal atom that is added, bare or in a complex, may bond to spectators, and not if one of its ligands is their like. Any other bond to one counts as another species, and so as another step. Whether such a layer would form, or last at a process's temperature, isn't tested here. Each reactant and product is at its lowest found, in a cell of its own with the whole layer. But Al(C2H5)3* was sought by landing the free molecule, so a lower form may lie behind a barrier. A path may pass through such a form, and the values still count from the given one.", "the_layer_alone_in_rev-vdW-DF2": {"copies_by_their_bonds": {"Br to 2 Al": 4, "Br to 2 Al and 1 Ti": 3, "Br to 1 Al": 3}, "it_rebuilds_the_face": "It moves atoms of the slab by up to about 1.6 Å."}, "search": "The learned potential PET-MAD began 18 scans and 40 guesses with the bonds half made, tried tops in 80 further arrangements of the spectators, and refined the lowest. DFT tried 2 of its lowest paths, and a lower one may exist. Moves between sites, of the spectators too, are taken to be faster than the step.", "known_errors": ["Against 15 barriers of small molecules on Ru, Rh, Ir and NiAl, derived from measurements (three are those of functionals that match molecular beams, one of them RPBE), the mean absolute error was 0.41 eV (46% of the mean size) in rev-vdW-DF2, 0.50 (55%) in r²SCAN+rVV10, 0.35 (39%) in optB88-vdW and 0.16 (18%) in RPBE. On average rev-vdW-DF2 put the 7 from the gas 0.56 eV (77%) too low, the 5 splittings on the surface 0.29 eV (31%) too low and the 3 recombinations 0.28 eV (22%) too high. In rev-vdW-DF2, 29 differences between them of over 0.2 eV (0.87 on average) were 58% off, and 86% had the right sign. So rev-vdW-DF2 missed our pass mark (0.2 eV and 25%, with differences under 50% off and 85% right in sign). RPBE met it. Trends between faces are barely tested. No measured case had a halogen, a precursor or a large ligand, or was on Mo or a silicide.", "In all 26 whole reactions that were checked against tabulated enthalpies (of metal halides, carbonyls and RuO₄), all four methods put the way from the gaseous precursor to the film too far uphill, by a mean 1.6 to 1.9 eV a molecule (47% to 57% of the mean size). Their spread doesn't show this error, and how it's shared among the steps is unknown.", "That check is of clean faces. Among spectators only two values were checked, water's binding among O on Ru and CO's barrier to burning among O on Rh (with 0.44 of a layer, against the measured 0.5), and the mean absolute error was 0.18 eV (20% of the mean size) in rev-vdW-DF2, 0.33 (37%) in r²SCAN+rVV10, 0.18 (21%) in optB88-vdW and 0.27 (30%) in RPBE. These are too few for a pass.", "A lower arrangement may exist. A fragment that is no step's reactant has seldom had such a start.", "Of 161 random states and tops on covered faces, a search twice as long from another seed found one lower by over 0.1 eV for 29 (18%), by 1.12 eV at most, and only a higher one for 25. It found one for 1 of the 2 that had none.", "In 14 random cases with no spin in the narrower cells, VASP's r²SCAN+rVV10 gave the saddles' heights over their two ends within 0.008 eV of this program's on average (1.0% of their mean size), and 0.04 eV at worst."], "outcome": "On the lowest proposed path DFT couldn't converge this step's saddle, so the barrier is only an estimate, which may be too high or too low. The top is no stationary point: DFT relaxed it with its reacting coordinates held where PET-MAD's path was highest, and with springs on any other bond within the adsorbate that was about to part. ", "in_rev-vdW-DF2": {"apart": {"Al(C2H5)3*": "it lies clear of the slab; Al to a spectator's Br"}, "at_the_top": {"bonds_to_the_slab_Å": {"C16–Al(s)": [2.15]}, "own_bonds_Å": {"Al1–C2": 1.97, "C2–C5": 1.54, "Al1–C9": 1.98, "C9–C12": 1.54, "Al1–C19": 2.42, "C16–C19": 1.55}, "bader_charge_e": 0.05, "bader_charges_e": {"Al1": 2.23, "C2": -0.66, "C5": 0.03, "C9": -0.67, "C12": 0.02, "C16": -0.69, "C19": -0.12}, "work_function_eV": {"the_layer_alone": 5.16, "with_it": 4.8}, "wavenumbers_cm-1": "103i 44 53 59 78 98 118 131 138 161 181 206 213 245 269 281 286 314 337 513 540 599 622 648 863 896 911 923 931 942 975 976 980 1132 1155 1181 1201 1205 1220 1351 1363 1368 1370 1373 1395 1419 1440 1445 1450 1458 1475 2875 2904 2905 2920 2920 2928 2937 2940 2940 2959 2975 2984 2987 2991 2994", "to_the_nearest_spectators_Å": ["Al1–Br(l) 2.45", "H18–Br(l) 2.63", "H10–Br(l) 2.94"]}}, "notes": ["On the clean face's lowest proposed path DFT found no saddle, as it only falls towards the products, so there is no top to compare.", "In RPBE the reactant lies above the free molecule at this structure, so barriers and rates from that state mean little there."], "notes_on_the_results": {"doubts": ["Al(C2H5)3*, with the layer, moves an atom of the slab by about 1.58 Å, so it doesn't simply lie on the face as that was cut.", "The top, with the layer, moves an atom of the slab by about 2.13 Å, so it doesn't simply lie on the face as that was cut."]}, "run_times": ["a search for a fragment's layers with the learned potential PET-MAD (102 atoms): 3,345 s on 16 vCPUs (AMD EPYC).", "anneals by molecular dynamics, and relaxations with a learned potential, and not DFT (94 atoms): 124 s on one shared H100.", "relaxations with a learned potential, and not DFT (94 atoms): 1 s on one shared H100.", "rev-vdW-DF2 relaxation of a slab in our DFT code, 5 runs (94 atoms): 75 to 418 s each on 16 vCPUs (AMD EPYC, Intel Xeon).", "rev-vdW-DF2 single point on a slab in our DFT code, with a search for lower electronic states, 4 runs (94 to 116 atoms): 29 to 722 s each on 16 vCPUs (AMD EPYC, Intel Xeon).", "a search for a fragment's poses with the learned potential PET-MAD (106 atoms): 2,169 s on 16 vCPUs (AMD EPYC).", "a search for a step's saddles with the learned potential PET-MAD, 2 runs (106 to 116 atoms): 1,529 to 5,571 s each on 16 vCPUs (AMD EPYC, Intel Xeon).", "a search for a fragment's poses among spectators with the learned potential PET-MAD (116 atoms): 1,056 s on 16 vCPUs (AMD EPYC).", "rev-vdW-DF2 search for a saddle and its ends in our DFT code, with the learned potential PET-MAD choosing the steps (116 atoms): 10,221 s on 16 vCPUs (Intel Xeon).", "r²SCAN+rVV10 single point on a slab in our DFT code, with a search for lower electronic states, 2 runs (94 to 116 atoms): 196 to 204 s each on 16 vCPUs (Intel Xeon).", "optB88-vdW single point on a slab in our DFT code, with a search for lower electronic states, 2 runs (94 to 116 atoms): 33 to 47 s each on 16 vCPUs (AMD EPYC).", "RPBE single point on a slab in our DFT code, with a search for lower electronic states, 2 runs (94 to 116 atoms): 26 to 105 s each on 16 vCPUs (AMD EPYC, Intel Xeon).", "rev-vdW-DF2 force constants of an adsorbate by finite differences in our DFT code, 4 runs (116 atoms): 474 to 1,706 s each on 16 vCPUs (AMD EPYC, Intel Xeon)."]}